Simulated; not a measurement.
{"formula": "Sc4Ir2PtZn", "space_group": "R-3m", "property": "optical response and colour of a metal", "method": {"name": "r²SCAN", "program": "dft", "known_error": "In our tests on 21 metals, its reflectance near 633 nm missed the measured one by 4 percentage points in the median, but by 19 to 28 in copper, TiN and AuAl₂, and in an earlier test by 38 in VN."}, "notes": ["The spectrum is that of independent particles, without local fields or spin–orbit coupling. The free electrons' damping isn't calculated, but taken as 0.1 eV. The transitions between bands are smeared by 0.1 eV, and their lifetimes, which would smooth peaks and dips, are left out.", "A reflectance is a flat surface's at normal incidence, and the colour is that of its mirror reflection in daylight. They and ε are means over polarisations. The film is free-standing and has that mean ε, and the sunlight is AM1.5G. The sphere is far smaller than the wavelength, and a value for a range is a mean over photon energy. The dip is the lowest clear local minimum from 390 to 750 nm, and its place is only rough.", "The lowest plasmon is taken as the first energy at which ε₁ rises through zero with an ε₂ under 2, or under 5 if that zero is sharp. The strongest peak of energy loss can lie far higher. Over 8 eV ε₁ often grazes zero, so the plasmon can be many eV wide, and another zero could have counted. Its energy hasn't been tested against measurement."], "values": {"unscreened_plasma_energy_of_free_electrons_eV": 4.12, "least_unscreened_plasma_energy_over_polarisations_eV": 3.89, "polarisation_of_plasmon_and_onset": "none, as they are those of the mean ε", "lowest_plasmon_eV": 13.29, "interband_onset_eV": null, "reflectance_percent": {"450 nm": 31, "550 nm": 43, "633 nm": 52, "650 nm": 54}, "permittivity_at_633_nm": {"ε1": -3.7, "ε2": 9.9}, "dip_in_reflectance": {"wavelength_nm": 420, "reflectance_percent": 29}, "interband_ε2": {"0.5 eV": 92, "0.75 eV": 72, "1 eV": 62, "1.25 eV": 25, "1.5 eV": 13, "2 eV": 9.5, "3 eV": 7.1, "5 eV": 15}, "plasmonic_quality_−ε1/ε2_at_633_nm": 0.38, "colour_CIELAB": {"L*": 72, "a*": 2, "b*": 14, "C*": 15}, "sunlight_absorbed_by_an_opaque_piece_percent": 40, "daylight_through_a_10_nm_film_percent": 43, "width_of_hyperbolic_range_eV": 0.0, "absorption_of_a_small_sphere_in_water_um2_per_um3": {"400 to 700 nm": 22, "700 to 1350 nm": 5.5}, "mean_interband_ε2_from_800_to_2500_nm": 50}, "structure": {"cell": {"a": 4.595, "c": 22.569}, "sites": [["Sc", "6c", 0, 0, 0.1245], ["Sc", "6c", 0, 0, 0.3744], ["Ir", "6c", 0, 0, 0.2488], ["Pt", "3a", 0, 0, 0], ["Zn", "3b", 0, 0, 0.5]], "relaxed_in": "r²SCAN", "starting_structure": "a calculated one from the Alexandria database"}, "ground_state": {"method": "r²SCAN", "program": "dft", "energy_above_hull_meV_per_atom": 12, "magnetic_order": "none"}, "notes_on_the_results": {"notes": ["The free electrons' plasma energy is 4.12 eV (4.2 across c and 3.9 along c). The mean ε₁ first rises through zero at 2.43 eV, but with an ε₂ of 8.7 that is too damped to count as a plasmon. The lowest zero that is sharp, or has little loss, is the plasmon at 13.29 eV.", "Up to 8 eV, the mean ε₂ of the transitions between bands has local peaks of 96 at 0.5 eV and 17 at 4.5 eV. It is already over 1 at 0.3 eV, the lowest energy that is looked at, so no onset is given. A clear window, in which it stays under 1 just above the plasmon, is looked for only where the plasmon lies under 5 eV.", "At 633 nm, depending on the polarisation, it reflects 51% across c and 53% along c, a contrast of 3 points by the unrounded values.", "Between 0.5 and 5 eV, a small sphere of it in water absorbs with its most prominent peak at 2.52 eV, where its cross-section for each volume is 27 μm² per μm³ and ε is 0.30 + 7.9i for the polarisation that absorbs most. By 5 eV that cross-section has risen further, to 35. The sphere's plasmon needs ε₁ near −3.5 and a small ε₂.", "From 0.44 eV to 0.82 eV, ε₁ is negative for one polarisation and positive for another, and that is the widest of several such stretches. But to count as hyperbolic it has to be larger in size than ε₂ in both, and no such range is 0.05 eV wide. Within that stretch it comes nearest at 0.70 eV, where ε is −13 + 68i across c and 12 + 82i along c."]}, "run_times": {"this_property": ["r²SCAN single point with independent-particle optics (8 atoms, 500 k-points, 132 bands, k·p interpolation between the k-points): 96 s on 4 vCPUs (AMD EPYC)."]}}